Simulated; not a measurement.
{"formula": "Mg2CdIO6", "space_group": "R3", "property": "refractive index and optical absorption", "method": {"name": "r²SCAN by independent particles, moved to HSE06's gap, without excitons, local fields, phonons or spin–orbit coupling", "program": "dft", "known_error": "We have no test on magnets, and in our tests on 54 other crystals with direct gaps over 1.2 eV, it missed the refractive index measured below the gap by 3% on average."}, "notes": ["In a magnet one shift for all transitions is crude, and those within an ion's own shell, which colour many such crystals, are missing. If p, d or f levels of I form a band edge, spin–orbit coupling mixes them, which can brighten a weak or forbidden transition, though not one that parity forbids.", "The onsets share the error of HSE06's gap. We have no test on such magnets, and in our tests on 44 magnetic insulators of 3d metals HSE06 missed the measured gap by 0.7 eV on average.", "The remaining notes are on the crystal's structure and ground state.", "The gap of an oxide of Zn, Cd, In or tetravalent Sn in r²SCAN is often half the real one.", "r²SCAN can choose the wrong magnetic order, or give one to a crystal that really has none."], "structure": {"cell": {"a": 5.359, "c": 14.206}, "sites": [["Mg", "3a", 0, 0, 0], ["Mg", "3a", 0, 0, 0.4867], ["Cd", "3a", 0, 0, 0.213], ["I", "3a", 0, 0, 0.6928], ["O", "9b", 0.017, 0.3526, 0.7569], ["O", "9b", 0.0333, 0.7403, 0.602]], "relaxed_in": "r²SCAN", "starting_structure": "a calculated one from the Alexandria database"}, "values": {"refractive_index_at_long_wavelengths": 2.16, "electronic_permittivity": 4.68, "refractive_index_at_589_nm": 2.03, "refractive_index_at_589_nm_by_polarisation": {"across c": 2.14, "along c": 1.79}, "birefringence_at_long_wavelengths": 0.03, "birefringence_at_589_nm": 0.35, "abbe_number": null, "onset_of_direct_absorption_at_1_per_μm_eV": 1.5, "onset_above_band_gap_eV": 0.34, "onset_of_direct_absorption_at_10_per_μm_eV": 1.55, "direct_absorption_at_589_nm_per_μm": 0, "efficiency_of_an_ideal_solar_cell_0.5_μm_thick_by_direct_absorption_percent": 8.5}, "ground_state": {"method": "r²SCAN", "program": "dft", "energy_above_hull_meV_per_atom": 67, "magnetic_order": "antiferromagnetic"}, "notes_on_the_results": {"notes": ["Every transition is moved up by 0.74 eV, which makes the least direct gap 1.50 eV, as in HSE06. The band gap in HSE06 is 1.16 eV, and without phonons nothing is absorbed between the two.", "The transition across r²SCAN's least direct gap is weak: its Kane energy 2|p|²/m is 0.30 eV, as a mean over polarisations (0.00 across c and 0.89 along c). The first transition at that point whose mean Kane energy is 1 eV or more lies 1.73 eV higher. But absorption is strong just above that gap, so the transition across the least direct gap doesn't describe the edge.", "The polarisations' onsets lie close together: their spread, from where one reaches 1 per μm to where all do, is 0.06 eV.", "Up to 8 eV, the mean ε₂, smoothed by 0.1 eV, has peaks of 3.4 at 1.6 eV, 2.1 at 3.9 eV, 4.0 at 4.5 eV and 2.3 at 5.3 eV.", "The mean index rises by 0.3076 from 656 to 486 nm, for an Abbe number of 3.4, which doesn't count, since the crystal absorbs at or near those wavelengths.", "Sunlight (AM1.5G) offers 42.0 mA/cm² above the band gap of 1.16 eV, of which a film 500 nm thick on a mirror, with no reflection at its front, absorbs 11.2 by direct transitions. With only the radiative loss of a perfect absorber with that gap, a film's efficiency would be 8.5%. With so indirect a gap a real film also absorbs with a phonon's help, as silicon does, and could be far more efficient."]}, "run_times": {"this_property": ["HSE06 single point with band energies (20 atoms, 32 k-points, bands at 2 k-points, spin-polarised): 88 s on 16 vCPUs (Intel Xeon).", "r²SCAN single point with independent-particle optics (20 atoms, 400 k-points, 147 bands, k·p interpolation between the k-points, spin-polarised): 1.9 min on 16 vCPUs (Intel Xeon).", "r²SCAN single point with independent-particle optics (20 atoms, 400 k-points, 1 k-point for the optics, 26 empty bands, spin-polarised): 2.1 min on 16 vCPUs (Intel Xeon).", "Together these used 88 vCPU-minutes."]}}